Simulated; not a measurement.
{"formula": "Ba3Y2UO9", "space_group": "P-3m1", "property": "refractive index and optical absorption", "method": {"name": "r²SCAN by independent particles, moved to HSE06's gap, without excitons, local fields, phonons or spin–orbit coupling", "program": "dft", "known_error": "In our tests on 54 crystals with direct gaps over 1.2 eV, it missed the refractive index measured below the gap by 3% on average, while Abbe numbers were about a quarter too high, and absorption near the edge was often only half the measured."}, "notes": ["With an empty 5f shell, the real absorption can begin far under HSE06's gap. UO₃'s begins about 1 eV under it (Wei et al., Chem. Sci. 16, 6744, 2025), and uranyl salts absorb from 2.5 eV (Skrodzki et al., Sci. Rep. 8, 11629, 2018), though our HSE06 gives UO₂F₂ a gap of 5.0 eV. If p, d or f levels of uranium form a band edge, spin–orbit coupling mixes them, which can brighten a weak or forbidden transition, though not one that parity forbids. r²SCAN misplaces the f levels of uranium, so the transitions from or to them are unreliable.", "The onsets share the error of HSE06's gap. In our three tests on gaps that end in an empty f level, HSE06 without spin–orbit coupling lay 0 to 1.1 eV above the measured optical gap.", "The remaining notes are on the crystal's structure and ground state.", "Where empty 5f levels set the gap, that in r²SCAN can be far narrower than a hybrid functional's, and we haven't tested it against measurement.", "With spin–orbit coupling a gap in r²SCAN is usually too narrow, so it needn't be nearer the real one than the gap without."], "caution": "Some of these results are doubtful; see the notes after them.", "values": {"refractive_index_at_long_wavelengths": 1.96, "electronic_permittivity": 3.84, "refractive_index_at_589_nm": 2.0, "refractive_index_at_589_nm_by_polarisation": {"across c": 1.99, "along c": 2.01}, "birefringence_at_long_wavelengths": 0.011, "birefringence_at_589_nm": 0.013, "abbe_number": 35, "onset_of_direct_absorption_at_1_per_μm_eV": 4.58, "onset_above_band_gap_eV": 0.94, "onset_of_direct_absorption_at_10_per_μm_eV": 4.87, "direct_absorption_at_589_nm_per_μm": 0, "efficiency_of_an_ideal_solar_cell_0.5_μm_thick_by_direct_absorption_percent": 0.1}, "structure": {"cell": {"a": 6.169, "c": 7.576}, "sites": [["Ba", "1a", 0, 0, 0], ["Ba", "2d", "1/3", "2/3", 0.3023], ["Y", "2d", "1/3", "2/3", 0.8352], ["U", "1b", 0, 0, 0.5], ["O", "3e", 0.5, 0, 0], ["O", "6i", 0.1583, 0.8417, 0.6595]], "relaxed_in": "r²SCAN", "starting_structure": "a guess, made by putting other elements into another crystal's structure, and relaxing or resizing it with learned potentials"}, "ground_state": {"method": "r²SCAN", "program": "dft", "energy_above_hull_meV_per_atom": 3, "magnetic_order": "none"}, "notes_on_the_results": {"notes": ["Every transition is moved up by 1.55 eV, which makes the least direct gap 3.66 eV, as in HSE06. That is also its band gap, to within 0.02 eV.", "The transition across r²SCAN's least direct gap, at L, is forbidden or nearly so: its Kane energy 2|p|²/m is under 0.01 eV. The first transition at that point whose mean Kane energy is 1 eV or more lies 2.98 eV higher.", "Direct absorption that is under 1 per μm, but can still matter in a thick piece, begins at the least direct gap of 3.66 eV.", "Up to 11 eV, the mean ε₂, smoothed by 0.1 eV, has peaks of 1.7 at 5.5 eV, 3.1 at 6.7 eV, 7.1 at 8.4 eV and 9.1 at 9.3 eV.", "Spin–orbit coupling, which is left out, narrows the least direct gap by 0.11 eV, and may move the onsets by as much."]}, "run_times": {"this_property": ["HSE06 single point with band energies (15 atoms, 36 k-points, bands at 3 k-points): 38 s on 16 vCPUs (AMD EPYC).", "r²SCAN single point with independent-particle optics (15 atoms, 100 k-points, 148 bands, k·p interpolation between the k-points): 52 s on 4 vCPUs (Intel Xeon).", "r²SCAN single point with independent-particle optics (15 atoms, 100 k-points, 1 k-point for the optics, 60 empty bands): 19 s on 4 vCPUs (Intel Xeon).", "Together these used 15 vCPU-minutes."]}}